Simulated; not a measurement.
{"material": "amorphous SiO₂/largely crystalline HfO₂ with an oxide layer of 50% In and 50% Ti", "family": "dipole layers between amorphous silica and largely crystalline hafnia", "design": {"dopant": "In", "codopant": "Ti", "share": 50}, "added_cations_1e14_per_cm2": {"In": 3.63, "Ti": 3.63}, "method": "Learned potentials made this structure. NEP89 quenched the two films, and PET-MAD relaxed them, and then, with every mass set to 25 u, melted the middle of the stack at 5000 K, held it at 3200 K for 4.5 ps, cooled it to 1400 K in 9 ps and then to 100 K, and relaxed it. r²SCAN at 500 eV (PAW, Γ point, dipole correction) then relaxed it for up to 12 steps, towards 0.12 eV/Å. Atoms tagged 0 stayed where the potentials put them, and those tagged 2 moved as one body. The undoped stacks' and crystalline oxides' values were calculated beforehand in the DFT code, with the same PAW files. A threshold shift is the vacuum step of a blank, which is the same stack with a layer of HfO₂, less this stack's.", "check_against_measurements": "This method missed its check: for six elements, differences between mean shifts were 0.32 V off, where 0.25 was allowed and predicting no change gives 0.44. That supports a large change's direction, and not its size. The other quantities are unchecked. No measured shift was compared for In. Measured with Ti alone, in other stacks: about +0.25 V for 1 nm of its oxide (Maeng et al., Applied Physics Letters 96, 082905, 2010).", "limits": "There is no silicon channel, gate metal or fixed charge, and the layer was put at the interface by hand. The potentials have no explicit long-range electrostatics. PET-MAD's energies favour large dipoles more than r²SCAN's do, so it probably exaggerates differences between layers. The slab's free faces can set its gap. The melt's height is fixed by an assumed volume for each oxide, which the added thickness mostly repeats.", "note": "This is one small glass. Its step scatters from glass to glass by 0.6 to 1.2 V, depending on the layer, so only the mean of many is a prediction. A state's shares are as the DFT code divides it among the atoms, and another division would give other shares.", "zero_of_the_shifts": "The blank only adds HfO₂ to HfO₂, which should shift nothing, yet its vacuum step lies 0.26 ± 0.05 V from that of the stack with no layer, for an unknown cause. So the zero of these shifts is unsure by about that much, and those from the blank were mostly more negative than the measured ones. This layer's mean shift is negative from the blank and positive from the stack with no layer, so the calculation doesn't show which way it moves a threshold.", "threshold_shift_of_all_cells_V": {"mean": -0.048, "standard_error": 0.059, "cells": 126, "mean_from_the_stack_with_no_layer": 0.223}, "r2SCAN": {"vacuum_step_hafnia_less_silica_eV": -1.886, "slab_gap_eV": 3.237, "highest_filled_state_shares": {"O": 0.96, "Si": 0.03, "Hf": 0.0, "In": 0.01, "Ti": 0.0}, "lowest_empty_state_shares": {"O": 0.25, "Si": 0.02, "Hf": 0.0, "In": 0.08, "Ti": 0.65}, "threshold_shift_V": 0.264, "largest_force_left_eV_per_angstrom": 0.1, "dopants": {"In": {"effective_coordination_number": 4.13, "oxygen_bond_angstrom": 2.061, "share_of_its_oxygens_on_Si": 0.69, "share_of_its_oxygens_on_Hf": 0.31}, "Ti": {"effective_coordination_number": 4.11, "oxygen_bond_angstrom": 1.826, "share_of_its_oxygens_on_Si": 0.47, "share_of_its_oxygens_on_Hf": 0.27}}, "Si_O_Si_bridges": 37, "oxygens_on_one_Si": 22, "O_O_bonds": 0}, "structure_from_the_learned_potentials": {"cell_angstrom": [10.5, 10.5, 29.0], "elements": "O Si O Si O O O Si Si Si Si O O O O O O O Si O O O O O O O O Si Si O O O Si Si Si Si O O O O O Si O Si Si O O Si O O O Si Si Si O O Si O O O O O O O O O O Si Si O O Si O O O O Hf O Hf O Hf O O O O O O O Hf O O O O Hf O Hf Hf Hf Hf Hf O O O O O O O O Hf Hf O O O O O O O O Hf Hf O O Hf O Hf O O Hf O Hf O Hf O O Hf O Hf O Hf Hf O Hf O O In O O In O O In O O Ti Ti O O Ti O In O Ti O O O O", "tags": "1110001101110111100011001101110100101100111100011110000000010000010000011221121111111212211212212211222212111121112221121222222221121121221211221111111111111111111111", "positions_angstrom": [[8.555, 6.082, 12.353], [3.125, 0.362, 15.879], [8.237, 1.478, 10.246], [8.991, 2.382, 6.358], [5.299, 9.043, 7.257], [9.316, 6.219, 5.272], [0.957, 10.327, 12.751], [3.912, 8.096, 16.444], [4.609, 7.704, 7.84], [1.335, 5.221, 13.411], [9.314, 1.979, 11.344], [2.693, 9.853, 10.887], [9.418, 9.768, 7.62], [9.519, 8.872, 13.199], [7.038, 5.388, 9.727], [2.182, 6.578, 13.855], [4.477, 5.047, 9.487], [3.86, 3.095, 8.145], [1.38, 1.75, 6.717], [6.755, 5.609, 5.264], [2.298, 3.973, 13.291], [4.239, 8.008, 9.399], [10.026, 8.776, 5.271], [5.055, 3.831, 6.006], [5.655, 4.101, 11.679], [6.896, 8.535, 12.961], [8.08, 2.36, 7.712], [3.792, 6.804, 13.86], [9.579, 5.178, 11.466], [5.306, 9.738, 10.887], [10.437, 7.407, 7.47], [6.197, 2.888, 9.415], [5.292, 5.45, 5.938], [2.692, 6.386, 6.289], [3.996, 9.521, 9.965], [8.342, 5.941, 8.898], [4.294, 7.32, 12.417], [9.57, 5.534, 9.876], [0.071, 2.704, 6.63], [8.96, 0.892, 5.654], [2.04, 4.196, 9.806], [9.897, 4.588, 15.879], [0.551, 5.537, 12.034], [9.988, 10.39, 13.52], [9.948, 10.167, 6.121], [8.339, 5.241, 7.457], [8.464, 3.611, 5.439], [7.266, 1.756, 8.966], [2.728, 9.287, 16.424], [3.307, 1.902, 11.843], [4.206, 10.087, 13.298], [4.161, 2.634, 6.623], [5.199, 0.071, 7.772], [8.218, 5.172, 5.838], [0.951, 0.298, 6.119], [2.693, 2.35, 5.952], [10.4, 7.28, 5.839], [2.547, 5.174, 7.382], [3.906, 0.121, 8.75], [10.304, 8.5, 9.884], [8.208, 7.57, 8.739], [5.4, 6.366, 7.305], [3.919, 6.022, 5.255], [6.625, 0.3, 8.48], [1.715, 1.569, 8.28], [0.288, 1.548, 10.737], [4.995, 1.237, 6.646], [9.597, 8.398, 8.469], [3.162, 4.442, 8.71], [3.12, 7.67, 7.183], [1.366, 6.71, 5.437], [5.837, 4.357, 10.099], [5.867, 5.691, 17.178], [1.853, 9.705, 23.741], [1.854, 6.207, 23.745], [2.516, 4.284, 17.088], [4.308, 4.684, 16.281], [1.851, 2.705, 23.741], [6.834, 9.643, 18.456], [10.218, 6.334, 20.045], [4.345, 1.062, 19.624], [4.711, 0.353, 15.731], [5.25, 3.35, 17.581], [2.525, 1.097, 17.184], [2.62, 6.879, 19.346], [4.258, 4.458, 21.732], [8.156, 9.732, 19.999], [9.507, 4.463, 21.73], [3.003, 7.956, 23.317], [5.514, 9.603, 20.068], [0.249, 9.772, 20.007], [9.511, 7.955, 21.732], [10.082, 0.2, 15.066], [3.0, 0.956, 23.314], [6.778, 0.958, 21.928], [1.478, 6.177, 17.896], [0.417, 9.705, 22.212], [5.668, 6.207, 22.216], [4.248, 7.844, 19.651], [9.511, 8.145, 19.55], [9.504, 0.962, 21.729], [1.533, 4.458, 21.927], [9.544, 9.709, 23.68], [9.542, 2.71, 23.681], [5.454, 6.163, 19.968], [9.546, 6.207, 23.687], [5.618, 0.781, 18.061], [0.534, 8.14, 18.036], [1.468, 9.911, 18.286], [9.526, 4.352, 19.694], [6.782, 4.458, 21.926], [0.18, 4.92, 14.518], [0.137, 2.585, 20.074], [4.981, 8.377, 17.656], [4.254, 0.957, 21.731], [7.105, 6.207, 23.744], [4.295, 9.708, 23.689], [2.819, 2.246, 19.478], [6.152, 4.364, 19.11], [8.249, 0.958, 23.313], [3.089, 9.756, 19.367], [4.295, 6.205, 23.685], [8.254, 7.956, 23.316], [1.538, 7.956, 21.925], [3.0, 4.455, 23.315], [7.101, 2.709, 23.742], [6.785, 7.956, 21.927], [5.664, 2.708, 22.215], [7.104, 9.706, 23.742], [9.207, 1.06, 19.608], [7.946, 5.206, 18.734], [5.666, 9.706, 22.216], [8.155, 2.789, 19.444], [8.275, 0.383, 17.834], [0.415, 2.708, 22.212], [0.826, 4.528, 18.819], [8.252, 4.458, 23.315], [1.529, 0.956, 21.925], [1.497, 2.744, 18.162], [0.417, 6.208, 22.216], [5.527, 2.705, 20.138], [7.778, 6.23, 16.844], [4.26, 7.963, 21.734], [4.291, 2.707, 23.684], [0.648, 10.005, 10.698], [4.507, 5.439, 14.342], [4.669, 3.027, 15.107], [4.276, 3.613, 13.049], [7.224, 1.82, 15.692], [0.201, 1.033, 18.086], [2.2, 2.233, 10.087], [9.266, 3.562, 11.641], [7.995, 7.913, 18.137], [5.639, 1.853, 16.337], [8.304, 7.545, 13.444], [7.955, 7.284, 15.174], [2.402, 0.952, 14.576], [5.253, 8.874, 12.465], [3.155, 6.673, 16.692], [9.149, 1.474, 16.295], [10.12, 5.872, 16.893], [2.767, 0.481, 12.85], [8.293, 4.569, 15.796], [10.375, 3.162, 16.553], [9.143, 1.029, 12.67], [4.396, 7.949, 14.904]]}, "structure_after_r2SCAN": {"cell_angstrom": [10.5, 10.5, 29.0], "elements": "O Si O Si O O O Si Si Si Si O O O O O O O Si O O O O O O O O Si Si O O O Si Si Si Si O O O O O Si O Si Si O O Si O O O Si Si Si O O Si O O O O O O O O O O Si Si O O Si O O O O Hf O Hf O Hf O O O O O O O Hf O O O O Hf O Hf Hf Hf Hf Hf O O O O O O O O Hf Hf O O O O O O O O Hf Hf O O Hf O Hf O O Hf O Hf O Hf O O Hf O Hf O Hf Hf O Hf O O In O O In O O In O O Ti Ti O O Ti O In O Ti O O O O", "tags": "1110001101110111100011001101110100101100111100011110000000010000010000011221121111111212211212212211222212111121112221121222222221121121221211221111111111111111111111", "positions_angstrom": [[8.672, 6.084, 12.379], [3.269, 0.368, 15.876], [8.264, 1.503, 10.243], [8.991, 2.382, 6.358], [5.299, 9.043, 7.257], [9.316, 6.219, 5.272], [1.055, 10.355, 12.744], [4.067, 8.112, 16.456], [4.609, 7.704, 7.84], [1.452, 5.243, 13.399], [9.373, 1.981, 11.322], [2.758, 9.824, 10.91], [9.418, 9.768, 7.62], [9.643, 8.884, 13.224], [7.044, 5.382, 9.718], [2.31, 6.6, 13.825], [4.481, 5.034, 9.489], [3.86, 3.095, 8.145], [1.38, 1.75, 6.717], [6.755, 5.609, 5.264], [2.413, 3.99, 13.31], [4.247, 7.998, 9.398], [10.026, 8.776, 5.271], [5.055, 3.831, 6.006], [5.699, 4.115, 11.681], [7.034, 8.567, 12.935], [8.08, 2.36, 7.712], [3.924, 6.812, 13.859], [9.673, 5.176, 11.461], [5.382, 9.732, 10.826], [10.437, 7.407, 7.47], [6.196, 2.877, 9.416], [5.292, 5.45, 5.938], [2.692, 6.386, 6.289], [4.038, 9.512, 9.959], [8.342, 5.941, 8.898], [4.436, 7.322, 12.417], [9.586, 5.548, 9.875], [0.071, 2.704, 6.63], [8.96, 0.892, 5.654], [2.034, 4.178, 9.793], [10.068, 4.625, 15.908], [0.656, 5.518, 12.018], [10.09, 10.418, 13.517], [9.948, 10.167, 6.121], [8.339, 5.241, 7.457], [8.464, 3.611, 5.439], [7.274, 1.753, 8.968], [2.884, 9.3, 16.442], [3.38, 1.897, 11.839], [4.354, 10.088, 13.278], [4.161, 2.634, 6.623], [5.199, 0.071, 7.772], [8.218, 5.172, 5.838], [0.951, 0.298, 6.119], [2.693, 2.35, 5.952], [10.4, 7.28, 5.839], [2.547, 5.174, 7.382], [3.906, 0.121, 8.75], [10.293, 8.526, 9.89], [8.208, 7.57, 8.739], [5.4, 6.366, 7.305], [3.919, 6.022, 5.255], [6.625, 0.3, 8.48], [1.715, 1.569, 8.28], [0.333, 1.531, 10.702], [4.995, 1.237, 6.646], [9.597, 8.398, 8.469], [3.162, 4.442, 8.71], [3.12, 7.67, 7.183], [1.366, 6.71, 5.437], [5.848, 4.351, 10.095], [6.039, 5.725, 17.188], [2.017, 9.743, 23.768], [2.018, 6.245, 23.773], [2.702, 4.301, 17.129], [4.478, 4.699, 16.303], [2.016, 2.742, 23.769], [7.013, 9.67, 18.478], [10.397, 6.377, 20.066], [4.526, 1.083, 19.649], [4.858, 0.363, 15.738], [5.44, 3.368, 17.595], [2.662, 1.122, 17.163], [2.799, 6.91, 19.383], [4.422, 4.495, 21.759], [8.324, 9.769, 20.029], [9.672, 4.5, 21.758], [3.168, 7.994, 23.344], [5.695, 9.63, 20.093], [0.416, 9.82, 20.036], [9.676, 7.993, 21.759], [10.199, 0.25, 15.056], [3.165, 0.993, 23.341], [6.943, 0.996, 21.956], [1.656, 6.215, 17.933], [0.582, 9.743, 22.239], [5.833, 6.244, 22.243], [4.431, 7.869, 19.672], [9.69, 8.188, 19.565], [9.669, 0.999, 21.756], [1.697, 4.495, 21.954], [9.709, 9.747, 23.707], [9.707, 2.747, 23.709], [5.644, 6.196, 19.996], [9.71, 6.245, 23.715], [5.781, 0.792, 18.076], [0.711, 8.18, 18.074], [1.646, 9.955, 18.322], [9.706, 4.408, 19.719], [6.947, 4.496, 21.953], [0.313, 4.969, 14.532], [0.295, 2.628, 20.099], [5.139, 8.396, 17.666], [4.419, 0.994, 21.759], [7.27, 6.244, 23.772], [4.46, 9.746, 23.717], [2.977, 2.219, 19.477], [6.344, 4.379, 19.135], [8.414, 0.995, 23.341], [3.264, 9.779, 19.388], [4.46, 6.242, 23.712], [8.419, 7.994, 23.343], [1.702, 7.994, 21.953], [3.165, 4.492, 23.343], [7.266, 2.747, 23.77], [6.95, 7.993, 21.955], [5.829, 2.746, 22.243], [7.268, 9.743, 23.769], [9.366, 1.106, 19.636], [8.124, 5.259, 18.765], [5.83, 9.744, 22.244], [8.313, 2.845, 19.469], [8.441, 0.425, 17.867], [0.58, 2.745, 22.24], [1.014, 4.564, 18.855], [8.417, 4.495, 23.342], [1.694, 0.994, 21.952], [1.663, 2.778, 18.18], [0.582, 6.246, 22.243], [5.686, 2.734, 20.156], [7.944, 6.267, 16.868], [4.424, 8.0, 21.762], [4.456, 2.744, 23.711], [0.712, 9.992, 10.704], [4.626, 5.442, 14.358], [4.821, 3.037, 15.135], [4.375, 3.584, 13.076], [7.377, 1.818, 15.708], [0.358, 1.065, 18.112], [2.252, 2.218, 10.08], [9.358, 3.562, 11.634], [8.182, 7.958, 18.149], [5.791, 1.86, 16.356], [8.423, 7.561, 13.452], [8.082, 7.322, 15.19], [2.544, 0.934, 14.566], [5.385, 8.88, 12.418], [3.307, 6.694, 16.718], [9.308, 1.515, 16.326], [10.301, 5.904, 16.927], [2.884, 0.461, 12.833], [8.461, 4.598, 15.849], [10.55, 3.2, 16.578], [9.221, 1.023, 12.65], [4.524, 7.952, 14.912]]}, "run_times": ["melt and quench of 2 cells with the learned potential PET-MAD, 64 runs (166 atoms): 2,006 to 6,057 s each on 4 vCPUs (AMD EPYC, Intel Xeon).", "r²SCAN relaxation, 127 runs (166 atoms): 87 to 971 s each on 16 vCPUs (AMD EPYC, Intel Xeon).", "HSE06 single point, 4 runs (166 atoms): 554 to 1,938 s each on 16 vCPUs (AMD EPYC, Intel Xeon)."]}